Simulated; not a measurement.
{"formula": "Na3NpO4(OH)2", "space_group": "Fdd2", "property": "refractive index and optical absorption", "method": {"name": "r²SCAN with spin–orbit coupling, by independent particles, with the shift that would give HSE06's gap without the coupling, and without excitons, local fields or phonons", "program": "dft", "known_error": "In our tests it missed 15 measured gaps of compounds of Tl, Pb or Bi by 0.4 eV on average, mostly too low, and eight refractive indices were 4% too high."}, "notes": ["Each transition is smeared by 0.1 eV, which limits how well an onset is placed.", "The remaining notes are on the crystal's structure and ground state.", "Where empty 5f levels set the gap, that in r²SCAN can be far narrower than a hybrid functional's, and we haven't tested it against measurement.", "With spin–orbit coupling a gap in r²SCAN is usually too narrow, so it needn't be nearer the real one than the gap without."], "caution": "Some of these results are doubtful; see the notes after them.", "structure": {"cell": {"a": 5.927, "b": 20.072, "c": 10.211}, "sites": [["Na", "8a", 0, 0, 0], ["Na", "16b", 0.0042, 0.0911, 0.3422], ["Np", "8a", 0, 0, 0.6656], ["O", "16b", 0.0579, 0.3205, 0.402], ["O", "16b", 0.1054, 0.3027, 0.7851], ["O", "16b", 0.1094, 0.3022, 0.0482], ["H", "16b", 0.0065, 0.3624, 0.3651]], "relaxed_in": "r²SCAN", "starting_structure": "a measured one from the Crystallography Open Database"}, "values": {"refractive_index_at_long_wavelengths": 1.76, "electronic_permittivity": 3.08, "refractive_index_at_589_nm": 1.8, "refractive_index_at_589_nm_by_polarisation": {"along a": 1.74, "along b": 1.8, "along c": 1.86}, "birefringence_at_long_wavelengths": 0.11, "birefringence_at_589_nm": 0.118, "abbe_number": 24, "onset_of_direct_absorption_at_1_per_μm_eV": 3.36, "onset_above_band_gap_eV": 0.14, "onset_of_direct_absorption_at_10_per_μm_eV": 4.74, "direct_absorption_at_589_nm_per_μm": 0, "efficiency_of_an_ideal_solar_cell_0.5_μm_thick_by_direct_absorption_percent": 1.6}, "ground_state": {"method": "r²SCAN", "program": "dft", "energy_above_hull_meV_per_atom": 5, "magnetic_order": "none"}, "notes_on_the_results": {"notes": ["Every transition is moved up by 1.86 eV, which without the coupling would make the least direct gap 3.59 eV, as in HSE06. The coupling narrows r²SCAN's least direct gap by 0.36 eV, to 1.37 eV, which the shift makes 3.23 eV. It narrows r²SCAN's band gap by 0.36 eV, and the same change turns the 3.58 eV in HSE06 into 3.22 eV.", "Some polarisation reaches 1 per μm at 3.31 eV, and at 3.61 eV all of them do, a spread of 0.30 eV. By axis, it is first reached at 3.58 eV along a, 3.59 eV along b and 3.31 eV along c. In between, the strongest absorption falls back to 0.64 per μm, at 3.50 eV.", "Up to 10 eV, the mean ε₂, smoothed, has 6 peaks, of which the lowest in energy and the most prominent are 0.59 at 4.0 eV, 2.5 at 5.1 eV, 3.1 at 8.0 eV and 3.4 at 9.4 eV.", "Without the coupling, by the same functional and shift, absorption would reach 1 per μm at 4.37 eV, which is 0.79 eV above its band gap of 3.58 eV; the index at 589 nm would be 1.80; the Abbe number would be 25.9; a film's efficiency would be 0.4%.", "With an empty 5f shell, the real absorption can begin far under HSE06's gap. UO₃'s begins about 1 eV under it (Wei et al., Chem. Sci. 16, 6744, 2025), and uranyl salts absorb from 2.5 eV (Skrodzki et al., Sci. Rep. 8, 11629, 2018), though our HSE06 gives UO₂F₂ a gap of 5.0 eV. The shift exceeds the unshifted direct gap with the coupling, so the strength of the absorption near the edge is uncertain. r²SCAN misplaces the f levels of Np, so the transitions from or to them are unreliable."]}, "run_times": {"this_property": ["r²SCAN single point (24 atoms, 32 k-points): 21 s on 4 vCPUs (AMD EPYC).", "HSE06 single point with band energies (24 atoms, 32 k-points, bands at 4 k-points): 2.3 min on 16 vCPUs (AMD EPYC).", "r²SCAN+SOC single point with band energies (24 atoms, 32 k-points, with a search for the band edges over many further k-points): 3.1 min on 16 vCPUs (AMD EPYC).", "r²SCAN+SOC single point with independent-particle optics (24 atoms, 75 k-points, 2,025-point k-mesh for the optics, 184 empty bands): 38 min on 32 vCPUs (AMD EPYC).", "r²SCAN single point with independent-particle optics (24 atoms, 75 k-points, 2,025-point k-mesh for the optics, 92 empty bands): 5.2 min on 16 vCPUs (AMD EPYC).", "r²SCAN single point with independent-particle optics (24 atoms, 75 k-points, 92 empty bands): 17 min on 4 vCPUs (AMD EPYC).", "Together these used 24 vCPU-hours."]}}